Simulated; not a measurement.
{"formula": "Na5Cr3F14", "space_group": "P2_1/c", "property": "band gap and magnetic moments under pressure", "method": {"name": "r²SCAN+U (U = 1 eV on Cr), from cells of slightly less and more volume with the shape and atoms relaxed, at 0 K", "program": "dft", "known_error": "In our tests of r²SCAN on nine mostly stiff crystals without moments, the gap's dE/d ln V was on average 1.0 eV from the measured one and its dE/dP 7 meV per GPa, though a soft crystal's error per GPa can be many times that, and those tests say nothing of a magnet's slopes."}, "notes": ["The remaining notes are on the crystal's structure and ground state.", "In our tests on five chlorides and bromides, the gap in r²SCAN with a U was up to 1.5 eV too narrow. We have tested no fluoride, whose gap may be several eV too narrow.", "r²SCAN+U can choose the wrong magnetic order, or give one to a crystal that really has none."], "caution": "The crystal's structure or ground state is in some doubt; see the notes after the results.", "values": {"gap_slope_with_pressure_meV_per_GPa": 26.1, "gap_slope_with_log_volume_eV": -1.24, "least_direct_gap_slope_with_log_volume_eV": -1.25, "log_moment_slope_with_log_volume": 0.02, "hydrostatic_bulk_modulus_GPa": 47.6}, "structure": {"cell": {"a": 7.242, "b": 7.169, "c": 12.626, "beta": 124.38}, "sites": [["Na", "2a", 0, 0, 0], ["Na", "4e", 0.0101, 0.2314, 0.7361], ["Na", "4e", 0.4903, 0.6907, 0.2498], ["Cr", "2b", 0.5, 0, 0], ["Cr", "2c", 0, 0, 0.5], ["Cr", "2d", 0.5, 0, 0.5], ["F", "4e", 0.1052, 0.6601, 0.1431], ["F", "4e", 0.1491, 0.2097, 0.6086], ["F", "4e", 0.1819, 0.5038, 0.3842], ["F", "4e", 0.255, 0.5847, 0.0035], ["F", "4e", 0.3028, 0.0522, 0.3234], ["F", "4e", 0.4554, 0.5674, 0.63], ["F", "4e", 0.4811, 0.2478, 0.5495]], "relaxed_in": "r²SCAN+U (U = 1 eV on Cr)", "starting_structure": "a measured one from the Crystallography Open Database"}, "ground_state": {"method": "r²SCAN+U", "program": "dft", "energy_above_hull_meV_per_atom": 6, "band_gap_eV": 3.32, "magnetic_order": "antiferromagnetic", "kind_of_order_is_decided_in_this_method": false}, "notes_on_the_results": {"notes": ["With 2% less and more volume (steps of 0.02 in ln V), and the shape and atoms relaxed, in the same magnetic order, the pressure changes by +1.01 and −0.90 GPa, which is a bulk modulus of 47.6 GPa. Each 1% of volume changes a by 0.35%, b by 0.30% and c by 0.30%, and the angles too.", "The r²SCAN+U gap changes by +24 meV when squeezed and by −25 meV when stretched, so dE/d ln V is −1.24 eV and dE/dP is 26.1 meV per GPa.", "The gap stays direct, so the least direct gap has nearly the same slope.", "The integral of the spin density's size, which is 0.42 μB per atom, changes by −0.04% when squeezed and by +0.03% when stretched, so d ln m/d ln V is 0.02.", "The remaining notes are on the crystal's structure and ground state.", "The magnetic order is undecided, since the lowest states are too close to rank with confidence.", "The gap depends on the order: in r²SCAN+U and on the same k-points, another state, with a net moment of 3.0 μB per formula unit, has a gap that is 0.06 eV narrower."]}, "run_times": {"this_property": ["r²SCAN+U relaxation in a fixed cell, 7 runs (44 atoms, 72 k-points, spin-polarised): from 80 s to 4.3 min (both of those: 4 steps) on 16 vCPUs, summing to 18 min.", "r²SCAN+U single point with band energies, 3 runs (44 atoms, 72 k-points, bands at 50 k-points, spin-polarised): 40 s to 2.1 min each on 16 vCPUs, summing to 3.6 min.", "Together these used 5.7 vCPU-hours."]}}